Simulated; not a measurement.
{"formula": "BaNiNp2S4", "space_group": "Cmcm", "property": "band gap", "method": {"name": "HSE06, without phonons or spin–orbit coupling", "program": "dft"}, "notes": ["HSE06 exaggerates a metal's splitting of the spins, and can make a half-metal of one that really has no such gap, or no moments.", "The calculation keeps the crystal's symmetry, so it could miss a gap that needs orbitals or charges to order, or atoms to pair.", "The remaining notes are on the crystal's structure and ground state.", "A partly filled 5f shell has several states in r²SCAN, and a calculation can end in one that is up to 0.1 eV per atom above the lowest, with another gap and another ranking of the magnetic orders. In our tests, r²SCAN's volumes for metals with moments on uranium, plutonium or americium ran from 6% too small to 15% too large.", "The ground state's moments on neptunium are the spins alone, without the orbital moments that spin–orbit coupling brings. The real moments on neptunium, and their order, may be quite different, and in many such metals they vanish.", "DFT can miss strong correlation in the 5f bands of neptunium, so the real states at the Fermi level may be quite different.", "r²SCAN can give a metal moments that are too large, or that the real one lacks, and can choose the wrong order."], "caution": "Some of these results are doubtful; see the notes after them.", "structure": {"cell": {"a": 4.015, "b": 13.592, "c": 13.648}, "sites": [["Ba", "4c", 0, 0.1011, 0.25], ["Ni", "4c", 0, 0.8366, 0.25], ["Np", "8f", 0, 0.3637, 0.0622], ["S", "4a", 0, 0, 0], ["S", "4c", 0, 0.4269, 0.25], ["S", "8f", 0, 0.268, 0.6203]], "relaxed_in": "r²SCAN", "starting_structure": "a calculated one from the Alexandria database"}, "values": {"band_gap_eV": 0.0, "gap_of_one_spin_eV": 1.07}, "ground_state": {"method": "r²SCAN", "program": "dft", "energy_above_hull_meV_per_atom": 34, "band_gap_eV": 0.0, "band_gap_with_spin_orbit_eV": 0.0, "magnetic_order": "ferromagnetic", "kind_of_order_is_decided_in_this_method": false}, "notes_on_the_results": {"notes": ["The valence and conduction bands overlap, by at least 0.05 eV.", "It is a half-metal in HSE06: the minority spin has a gap of 1.07 eV, with the Fermi level about 0.8 eV above the gap's lower edge.", "In r²SCAN it is a half-metal too.", "The remaining notes are on the crystal's structure and ground state.", "The magnetic order is undecided, since the lowest states are too close to rank with confidence.", "Spin–orbit coupling takes the ground state's density of states at the Fermi level from 0.12 to 0.14 per eV per atom."], "on_the_method": {"known_error": "In our tests HSE06 and r²SCAN disagreed on which magnets are half-metals, as on Co₂MnSi and Co₂FeSi, and we have no test of one spin's gap against measurement."}}, "run_times": {"this_property": ["HSE06 single point with band energies (16 atoms, 40 k-points, bands at 2 k-points, spin-polarised): 43 min on 16 vCPUs (Intel Xeon).", "HSE06 single point with band energies (16 atoms, 40 k-points, bands at 2 k-points, spin-polarised): 11 min on 32 vCPUs (Intel Xeon).", "PBEsol+U single point, 3 runs (16 atoms, 12 k-points, spin-polarised): 46 s to 5.1 min each on 4 vCPUs (Intel Xeon), summing to 7.5 min.", "PBEsol+U search for the lowest filling of the orbitals (16 atoms, 12 k-points, spin-polarised, light settings): 3.1 min on 4 vCPUs (Intel Xeon).", "Together these used 18 vCPU-hours."]}}